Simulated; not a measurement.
{"formula": "InTiTaO6", "space_group": "P-31c", "property": "elastic stiffness", "method": {"name": "r²SCAN, from the stresses under strains of about 1% with the atoms relaxed, at 0 K", "program": "dft", "known_error": "In our tests of r²SCAN on semiconductors and insulators without moments, the bulk modulus was typically 6% from the measured one (167 crystals), and the shear modulus 4%, mostly too high (57)."}, "notes": ["The constants are the independent ones, in Voigt's notation, with x along a and y in the plane of a and b.", "The first three moduli are a polycrystal's, as Hill's means of Reuss's and Voigt's bounds, and they give the sound speeds and the Debye temperature. The hydrostatic bulk modulus is a single crystal's, in the limit of zero pressure. The minimum conductivity is Cahill's estimate of what vibrations alone would carry in the same solid fully disordered, at high temperature, and isn't the crystal's.", "An elastically stable crystal can still have unstable vibrations.", "The values leave out spin–orbit coupling.", "The remaining notes are on the crystal's structure and ground state.", "In a wide-gap oxide of Ti, V, Nb, Ta, Mo or W, the gap in r²SCAN is typically 0 to 15% below the measured edge of absorption, by our tests."], "structure": {"cell": {"a": 5.138, "c": 9.156}, "sites": [["In", "2b", 0, 0, 0], ["Ti", "2c", "1/3", "2/3", 0.25], ["Ta", "2d", "2/3", "1/3", 0.25], ["O", "12i", 0.0032, 0.3544, 0.135]], "relaxed_in": "r²SCAN", "starting_structure": "a calculated one from the Alexandria database"}, "values": {"bulk_modulus_GPa": 185, "shear_modulus_GPa": 87.8, "young_modulus_GPa": 228, "poisson_ratio": 0.3, "elastically_stable": true, "elastic_constants_GPa": {"C11": 362, "C12": 161, "C13": 118, "C33": 220, "C44": 81.4, "C15": 4.3}, "density_g_per_cm3": 6.97, "hydrostatic_bulk_modulus_GPa": 178, "bulk_modulus_bounds_GPa": [178, 193], "shear_modulus_bounds_GPa": [86.5, 89.2], "universal_anisotropy_index": 0.24, "bulk_over_shear_modulus": 2.11, "young_moduli_along_x_y_z_GPa": [267, 267, 166], "linear_compressibilities_along_x_y_z_per_TPa": [1.17, 1.17, 3.29], "longitudinal_sound_speed_km_per_s": 6.59, "transverse_sound_speed_km_per_s": 3.55, "mean_sound_speed_km_per_s": 3.96, "debye_temperature_K": 521, "minimum_lattice_thermal_conductivity_W_per_m_K": 1.5}, "ground_state": {"method": "r²SCAN", "program": "dft", "energy_above_hull_meV_per_atom": 41, "magnetic_order": "none"}, "run_times": {"this_property": ["r²SCAN relaxation in a fixed cell for the elastic constants, 5 runs (18 atoms, 144 k-points): from 6 s (1 step) to 19 s (6 steps) on 16 vCPUs (AMD EPYC), summing to 77 s."]}}